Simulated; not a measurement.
{"formula": "Sr2YFe2AlO7", "space_group": "Ima2", "property": "altermagnetism and spin splitting", "method": {"name": "r²SCAN+U (U = 2.5 eV on Fe)", "program": "dft", "known_error": "Its classing of a given order agreed with a second analysis for all 137 antiferromagnets in our tests, and r²SCAN overstated the largest splitting by 40% in the one metal that we set against photoemission (Yang et al., arXiv:2405.12575)."}, "notes": ["These values belong to the calculated collinear order, which may well not be the real one, and another order would have others.", "The remaining notes are on the crystal's structure and ground state.", "In our tests on oxides, the gap in r²SCAN with a U missed measured ones by 0.5 eV on average, and was about as often too wide as too narrow.", "r²SCAN+U can choose the wrong magnetic order, or give one to a crystal that really has none."], "caution": "The crystal's structure or ground state is in some doubt; see the notes after the results.", "values": {"is_altermagnet": true, "largest_spin_moment_within_a_sphere_μB": 3.28, "wave_type": "d", "mean_splitting_in_the_top_1_eV_of_filled_states_eV": 0.009, "mean_splitting_in_the_bottom_1_eV_of_empty_states_eV": 0.004, "largest_splitting_in_those_filled_states_eV": 0.045, "is_clearly_below_other_sorts_of_order": false, "best_other_order_less_best_altermagnet_meV_per_magnetic_atom": null}, "structure": {"cell": {"a": 21.856, "b": 5.763, "c": 5.529}, "sites": [["Sr", "8c", 0.1558, 0.0207, 0], ["Y", "4a", 0, 0, 0.0243], ["Fe", "8c", 0.0812, 0.5049, 1.0072], ["Al", "4b", 0.25, 0.5719, 0.0086], ["O", "4b", 0.25, 0.6803, 0.3119], ["O", "8c", 0.063, 0.2017, 0.7775], ["O", "8c", 0.0724, 0.7037, 0.7208], ["O", "8c", 0.1806, 0.0693, 0.4604]], "relaxed_in": "r²SCAN+U (U = 2.5 eV on Fe)", "starting_structure": "a calculated one from the Materials Project"}, "ground_state": {"method": "r²SCAN+U", "program": "dft", "energy_above_hull_meV_per_atom": 62, "magnetic_order": "antiferromagnetic"}, "notes_on_the_results": {"notes": ["In the calculated order, spins are parallel out to 3.55 Å, and opposed in all of the Fe–Fe pairs at 3.95 Å and in all at 4.03 Å. The real crystal's pattern can be another.", "It is an altermagnet, of d-wave type. No translation or inversion takes one spin's atoms to the other's, but a mirror does. So the two spins' bands are split, with a sign that changes across two surfaces through Γ. Of the orders that were searched, the best that isn't an altermagnet came out no higher than it. That compares the best order of each sort on the structure and k-points of the search's rougher runs, and so leaves out what each gains by relaxing. An order that alternates from cell to cell is no altermagnet. For each of the 4 distinct ways to double the cell, the one that is most like this order was also run, with no atom moved from this order's own relaxed structure. The lowest of those, which alternates across the (100) planes, lies within 0.5 meV per Fe of it, which is too close to rank.", "The splittings leave out spin–orbit coupling, and are between each band and the same band of the other spin at its k-point. A mean splitting is over a mesh of 251 k-points that is skewed to keep off the planes where symmetry allows no splitting. The largest splitting found in the top 1 eV of the filled states is 0.045 eV, between −0.29 and −0.24 eV from the valence top, at a point near k = (0.5, 0.38, 0). Bands are paired in order of energy, which understates a splitting where they cross. Here k is in the reciprocal axes of the conventional cell.", "The remaining notes are on the crystal's structure and ground state.", "The lowest calculated mixture of competing phases rests on the fitted energy of Fe, with which that metal's compounds are usually off by 0.1 eV for each of its atoms, and seldom by over 0.3. Alloys and other metal-rich compounds of Fe are left out in r²SCAN+U, and one of them might lower the mixture."]}, "run_times": {"this_property": ["r²SCAN+U single point with band energies (26 atoms, 147 k-points, bands at 125 k-points, spin-polarised): 97 s on 16 vCPUs (AMD EPYC).", "r²SCAN+U single point, 5 runs (spin-polarised): from 27 s (26 atoms, 72 k-points) to 1.8 min (52 atoms, 36 k-points) on 16 vCPUs (AMD EPYC), summing to 5.4 min.", "Together these used 1.9 vCPU-hours."]}}